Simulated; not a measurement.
{"formula": "V4C2SbS", "space_group": "P-6m2", "property": "relaxed structure and formation energy", "method": {"name": "r²SCAN", "program": "dft", "known_error": "On magnetic metals in our tests, it missed measured formation enthalpies by 0.08 eV per atom and volumes by 2% on average. Its competing phases and elements may have used any of our builds. Put on one zero, their energies agreed within 0.13 meV per atom in nine of ten, but about one magnetic run in fifty ended in another state."}, "notes": ["A learned potential took the relaxation's first steps, and DFT finished it. No distortion of lower symmetry was looked for, except any that an order of spins or orbitals brings, so the crystal may be unstable against one.", "The values with spin–orbit coupling rest on a further run, with no atom moved and the spins started along c. All the others leave it out.", "The hull is built from a list of measured and predicted phases of these elements, in the same method. Most of those were relaxed by a learned potential and then loosely by DFT, which in a few left the potential's cell as it was.", "In our tests the cohesive energies of 22 transition metals missed by 0.4 eV per atom on average, and a compound carries its elements' errors in proportion.", "The states at the Fermi level are averaged over about 0.1 eV.", "A label such as V1 counts that element's sites, in the structure's order.", "Our list of phases has no other structure of this formula, so none was compared.", "r²SCAN can give a metal moments that are too large, or that the real one lacks, and can choose the wrong order."], "caution": "Some of these results are doubtful; see the notes after them.", "structure": {"cell": {"a": 3.148, "c": 11.583}, "sites": [["V", "2g", 0, 0, 0.3596], ["V", "2h", "1/3", "2/3", 0.1885], ["C", "2i", "2/3", "1/3", 0.2694], ["Sb", "1a", 0, 0, 0], ["S", "1d", "1/3", "2/3", 0.5]], "relaxed_in": "r²SCAN", "before_relaxation": {"source": "a calculated one from the Open Quantum Materials Database", "space_group": "P-6m2", "cell": {"a": 3.138, "c": 11.615}, "sites": [["V", "2g", 0, 0, 0.3601], ["V", "2h", "1/3", "2/3", 0.1881], ["C", "2i", "2/3", "1/3", 0.2692], ["Sb", "1a", 0, 0, 0], ["S", "1d", "1/3", "2/3", 0.5]]}}, "values": {"formation_energy_eV_per_atom": -0.611, "energy_above_hull_meV_per_atom": 126, "cohesive_energy_eV_per_atom": 5.54, "band_gap_eV": 0.0, "states_at_fermi_level_per_eV_per_atom": 0.61, "unenhanced_sommerfeld_coefficient_mJ_per_K2_per_mol_of_atoms": 1.43, "density_g_per_cm3": 6.37, "volume_Å3_per_atom": 12.43, "magnetic_order": "antiferromagnetic", "kind_of_order_is_decided_in_this_method": false, "net_moment_μB_per_formula_unit": 0.0, "formation_energy_with_spin_orbit_eV_per_atom": -0.61, "band_gap_with_spin_orbit_eV": 0.0, "states_at_fermi_level_with_spin_orbit_per_eV_per_atom": 0.6, "dimensions_of_bonding": 3, "is_polar": false, "nearest_neighbours_Å": {"V–C": 2.04, "V–S": 2.44, "V–Sb": 2.84}, "neighbours": {"V1": "3 C at 2.10 Å, 3 S at 2.44 Å and 10 V (3 at 2.69, 6 at 3.15 and 1 at 3.25 Å) [VC₃S₃ octahedron, angles 80 to 97°]", "V2": "3 C at 2.04 Å, 9 V (3 at 2.69 and 6 at 3.15 Å) and 3 Sb at 2.84 Å", "C": "6 V (3 at 2.04 and 3 at 2.10 Å)", "Sb": "6 V at 2.84 Å and 6 Sb at 3.15 Å", "S": "6 V at 2.44 Å"}, "lowest_mixture_of_other_formulas": [{"formula": "V6C5", "space_group": "P3_112", "share_of_atoms": 0.55, "formation_energy_eV_per_atom": -0.662, "structure_is_from": "the Materials Project"}, {"formula": "VS", "space_group": "P6_3/mmc", "share_of_atoms": 0.25, "formation_energy_eV_per_atom": -1.319, "structure_is_from": "the Materials Project"}, {"formula": "V3Sb4", "space_group": "C2/m", "share_of_atoms": 0.175, "formation_energy_eV_per_atom": -0.247, "structure_is_from": "Alexandria"}, {"formula": "Sb", "share_of_atoms": 0.025}], "energy_above_that_mixture_meV_per_atom": 126}, "notes_on_the_results": {"notes": ["Through its 3 C and 3 S, V1 shares a face with 1 V, edges with 9 V, and corners with 9 V (V–C/S–V 136 to 177°). Through its 3 C, V2 shares edges with 3 V, and corners with 9 V (V–C–V 101 to 177°). That count leaves out Sb.", "The formation energy is relative to bcc V, graphite, rhombohedral Sb and orthorhombic S₈.", "The magnetic order is undecided, since the lowest states are too close to rank with confidence."]}, "run_times": {"relaxation_and_ground_state": ["The learned potential PET-OMat, first guess at the structure, which DFT may not use (8 atoms): 8 s on 4 vCPUs (Intel Xeon).", "r²SCAN single point, 13 runs: from 10 s (8 atoms, 128 k-points, spin-polarised) to 31 s (16 atoms, 294 k-points, spin-polarised, light settings) on 4 vCPUs (AMD EPYC), summing to 4.2 min.", "r²SCAN single point, 11 runs (spin-polarised): from 15 s (16 atoms, 392 k-points, light settings) to 43 s (16 atoms, 900 k-points) on 16 vCPUs (AMD EPYC), summing to 4.5 min.", "r²SCAN relaxation, 4 runs (spin-polarised): from 12 s (8 atoms, 576 k-points, 6 steps) to 80 s (16 atoms, 900 k-points, 5 steps) on 16 vCPUs (AMD EPYC), summing to 2.9 min.", "r²SCAN single point (8 atoms, 588 k-points, spin-polarised, light settings): 1.7 min on 4 vCPUs (AMD EPYC).", "r²SCAN single point with band energies (16 atoms, 900 k-points, bands at 116 k-points, spin-polarised): 41 s on 16 vCPUs (AMD EPYC).", "r²SCAN single point with density of states (16 atoms, 162 k-points, 1,296-point k-mesh for the density of states, spin-polarised): 23 s on 16 vCPUs (AMD EPYC).", "r²SCAN+SOC single point with density of states (16 atoms, 162 k-points, 1,296-point k-mesh for the density of states): 58 s on 16 vCPUs (AMD EPYC).", "Together these used 2.9 vCPU-hours."]}}